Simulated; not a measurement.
{"formula": "Rh3Sn2S2", "space_group": "R-3m", "property": "barrier to an atom's migration", "of": {"atom": "S", "mechanism": "interstitial", "path": "the easiest"}, "method": {"name": "r²SCAN in a supercell, on paths from nudged elastic bands in the learned potential PET-OMat", "program": "The DFT code, with UPET 0.3.1 and ASE 3.30 for the paths", "known_error": ""}, "notes": ["The barrier is the least energy, above the lowest form of one isolated interstitial, at which the hops that were found join into an endless path. The energy to make the interstitial, its binding to other defects, and zero-point motion are left out.", "The supercell has 56 atoms and repeats every 11.0 Å, with the crystal's lattice held. The interstitial is neutral, since the crystal is a metal.", "The potential's own figures and the hops' lengths come from structures that the learned potential PET-OMat relaxed and DFT didn't. The potential was trained on PBE.", "Within one search, any second potential only recalculates the energies, with no atom moved, and its figures aren't given here.", "The search follows a limited number of forms and hops, and can miss a lower path.", "Fixed settings of the search for hops, unless a run says otherwise: BFGS relaxes the defect's forms to 0.015 eV/Å or for 150 steps, whichever comes first. Each hop is first relaxed halfway along, in up to 5 of the roomiest ways past the atoms in between. Only hops that may bear on a barrier, and a few more, get a band, by one of those ways. Another way gets one only if its middle lies below that band's top, so a lower way can be missed. A band starts with 5 to 9 images between its ends, and has springs of 1 eV/Å² and the improved tangent. FIRE moves it to 0.3 eV/Å or for 25 steps, and then, with its top image climbing and looser limits for the others, to 0.04 eV/Å or for 80 steps. A band that passes a resting place is split there. A top image that hasn't settled is then moved on its own, by BFGS. A hop is given up if its ends relax to other places, if over 0.12 eV/Å is left on its top image, or if an atom jumps over 2.2 Å between images. In a larger cell BFGS relaxes each form and saddle to 0.01 eV/Å or for 110 steps, with a saddle kept from moving along its unstable mode, or along its band if none is found. It counts as lost there if its fastest atom's distance to one of its 4 nearest neighbours changes by over 0.3 Å. Any band still running 120 minutes into the search is stopped, and so is any relaxation at 180 minutes.", "Fixed settings of the denser bands in PET-OMat: up to 12 hops that still have no saddle, and may decide the easiest path or the barrier that was asked for, get such bands from two starts, and keep the lower. Those have 7 to 35 images between their ends, whatever number the run has set, and springs of 5 eV/Å². FIRE moves them whole for up to 250 steps, and only then do their top images climb, by BFGS. They are given up 220 minutes into the search, and in this potential the search's other two limits on time are 180 minutes longer than usual.", "Fixed settings of DFT's correction of a hop: it takes up to 10 quasi-Newton steps, which start from the potential's force constants and move no atom over 0.2 Å. They end once the next is predicted to change the energy by under 0.02 eV, or 0.06 after the last that is allowed, and that change is added. A saddle whose first forces reach 0.15 eV/Å (rms) is also tested by a step off it, if any step is left.", "The values leave out spin–orbit coupling."], "caution": "Some of these results are doubtful; see the notes after them.", "structure": {"cell": {"a": 5.692, "c": 13.306}, "sites": [["Rh", "9d", 0.5, 0, 0.5], ["Sn", "3a", 0, 0, 0], ["Sn", "3b", 0, 0, 0.5], ["S", "6c", 0, 0, 0.2877]], "relaxed_in": "r²SCAN", "starting_structure": "a calculated one from the Materials Project"}, "values": {"barrier_eV": 0.7, "path_crosses_the_crystal": "in the ab plane", "hops_calculated_in_DFT": [{"between": "form B and form B", "atoms_move_by_Å": [2.33, 2.33], "saddle_above_the_lowest_form_eV": 0.4}, {"between": "form B and form A", "atoms_move_by_Å": [1.31, 0.9], "saddle_above_the_lowest_form_eV": 0.42}, {"between": "form B and form B", "length_Å": 3.65, "direction": "along ⟨2 −2 1⟩", "saddle_above_the_lowest_form_eV": 0.7}, {"between": "form B and form A", "atoms_move_by_Å": [1.97, 0.9], "saddle_above_the_lowest_form_eV": 0.7}, {"between": "form A and form A", "atoms_move_in_step": false, "atoms_move_by_Å": [2.69, 2.69, 1.2, 1.2], "saddle_above_the_lowest_form_eV": 0.7}, {"between": "form B and form A", "atoms_move_in_step": false, "atoms_move_by_Å": [3.85, 0.9], "saddle_above_the_lowest_form_eV": 0.7}, {"between": "form A and form A", "atoms_move_by_Å": [1.94, 1.2, 1.2], "saddle_above_the_lowest_form_eV": 0.7}, {"between": "form A and form A", "atoms_move_by_Å": [2.24, 0.9, 0.9], "saddle_above_the_lowest_form_eV": 0.7}, {"between": "form A and form A", "atoms_move_in_step": false, "atoms_move_by_Å": [2.77, 2.69, 1.2, 0.9], "saddle_above_the_lowest_form_eV": 0.7}, {"between": "form B and form A", "atoms_move_by_Å": [2.24, 1.2], "saddle_above_the_lowest_form_eV": 0.7}, {"between": "form B and form B", "length_Å": 2.47, "direction": "along ⟨−1 1 1⟩", "saddle_above_the_lowest_form_eV": 0.71}, {"between": "form A and form A", "atoms_move_by_Å": [1.95, 1.2, 0.9], "saddle_above_the_lowest_form_eV": 0.71}, {"between": "form A and form A", "atoms_move_by_Å": [2.45, 0.9, 0.9], "saddle_above_the_lowest_form_eV": 1.04}], "energy_above_the_lowest_form_eV": {"form B": 0.0, "form A": 0.08}, "neighbours_of_the_moving_atom": {"at_the_limiting_saddle": "2 Rh at 2.51 Å, 1 Sn at 2.55 Å and 2 S at 2.31 Å", "nearest_other_atom_there": "Sn at 3.05 Å", "nearest_Rh_there_had_they_not_moved": "2.46 Å"}, "by_the_learned_potential_alone": {"barrier_without_size_correction_eV": null, "energies_along_the_limiting_hop_without_size_correction_eV": [0.38, 0.41, 0.5, 0.49, 0.19, 0.01, 0.03, 0.21, 0.57, 0.68, 0.43, 0.11, 0.02, 0.01, 0.01, 0.04, 0.19, 0.56, 0.68, 0.45, 0.12, 0.02, 0.01, 0.02, 0.03, 0.16, 0.49, 0.68, 0.49, 0.15, 0.03, 0.04, 0.28, 0.54, 0.49, 0.4, 0.38], "limiting_hop_bows_by_Å": 2.1}}, "ground_state": {"method": "r²SCAN", "program": "dft", "energy_above_hull_meV_per_atom": 15, "magnetic_order": "ferromagnetic", "kind_of_order_is_decided_in_this_method": false}, "notes_on_the_results": {"notes": ["As the potential relaxes it in this supercell, without DFT, the interstitial can rest in several forms. Form A is a pair of S atoms 2.05 Å apart, in place of one on a site of S. Form B, which is 0.38 eV higher, is at (0.51, 0.02, 0.26), with 2 Rh at 2.28 Å, 2 Sn at 2.45 to 2.52 Å and 3 S at 2.59 to 3.00 Å.", "The potential's figures are counted from its own lowest form, which it puts 0.38 eV below the one that is lowest in r²SCAN.", "The path passes a resting place that DFT didn't calculate, and that the potential, on a structure that it alone relaxed, puts within 0.03 eV of the lowest form. If DFT had it lower than that form, the barrier would be higher by the difference. As the potential relaxes it, the path of the 0.70 eV hop bows 2.1 Å, so there may be other ways between its ends, which weren't followed.", "The barrier isn't corrected for the strain between the defect and its periodic copies, which is often worth 0.1 eV. The potential's correction, from a cell of 224 atoms (15.9 Å), wasn't applied, since the potential misses r²SCAN's energy for a form or saddle here by over 0.2 eV. The potential's own barrier is about the same in both cells, at 0.68 and 0.70 eV.", "In the potential, and before any correction for the cell's size, the limiting hop has a resting place on the way, 0.67 eV below the saddle.", "The supercell's net moment is 3.7 μB with the interstitial at rest, and 2.9 at the saddle. Each was started from one pattern of spins, and other states of the spins or orbitals, which weren't searched, could shift the barrier.", "On the potential's interstitial and saddle, r²SCAN found forces of 0.13 eV/Å (rms). Relaxing them in r²SCAN moved atoms by up to 0.17 Å. That took 1 step for the interstitial and 2 steps for the saddle.", "Of 40 candidate hops, the potential has a finished band for 23. The search dropped 13 of the 40 beforehand, for lying over about 5 eV halfway or for sliding to another resting place. With no correction for the cell's size, it has the limiting hop's top at 0.68 eV. The lowest hops that this calculation left to the potential are one from form A to form A, in which the interstitial only turns in place, 2 atoms moving by 1.19 and 1.03 Å, with its top at 0.26 eV; one from form B to form B, in which 2 atoms move, but not in step, by 3.26 and 2.87 Å, at 1.19 eV; one from form B to form B, in which 2 atoms move together, by 3.26 and 2.33 Å, at 1.20 eV. Those with no finished band include one from form B to form B, of 3.00 Å along a, whose roughly relaxed middle lies at 0.78 eV.", "Joining hops into one network in all three directions takes 0.92 eV, by a calculation that rests partly on structures which only the potential relaxed.", "The potential's own barrier has no value, since the interstitial's forms shift against each other by 0.20 eV between supercells of 56 and 224 atoms. Taken as they stand, its energies give 0.68 eV in this supercell. PET-OMat takes no spins as input, and learned mostly from parallel ones.", "The remaining notes are on the crystal's structure and ground state.", "The magnetic order is undecided, since the lowest states are too close to rank with confidence. DFT often gives a metal weak moments that the real one lacks, so this one's may not be real."]}, "run_times": {"this_property": ["The learned potential PET-OMat, relaxations and nudged elastic bands for an interstitial's hops, then single points of the smaller cell in MACE-MPA-0 (57 atoms, at least 23 paths, minima and saddles relaxed again with 225 atoms): 3.5 h on 16 vCPUs (AMD EPYC).", "The learned potential PET-OMat, finite-difference Hessian to precondition DFT's steps, 15 runs (57 atoms): 26 to 54 s each on 4 vCPUs (AMD EPYC), summing to 9.5 min.", "r²SCAN single point, 11 runs (57 atoms, 4×4×4 k-mesh, spin-polarised): 3.5 to 7.8 min each on 16 vCPUs (AMD EPYC), summing to 68 min.", "r²SCAN single point, 31 runs (57 atoms, 4×4×4 k-mesh, spin-polarised): 3.0 to 7.9 min each on 16 vCPUs (AMD EPYC), summing to 2.4 h.", "Together these used 113 vCPU-hours."]}}